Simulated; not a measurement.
{"formula": "Ba3CaSe4", "space_group": "Cmmm", "property": "electronic permittivity and Born charges", "method": {"name": "HSE06 perturbation theory, with the ions held, on the structure from r²SCAN+rVV10", "program": "dft", "known_error": "In our tests of HSE06 on 19 crystals without moments, the electronic permittivity was typically 2% from the measured one, and at worst 35% too low."}, "notes": ["The indices and the reflectance, at normal incidence, hold well below the gap and above the vibrations, and the polarisability is by Clausius and Mossotti's relation. A single permittivity is a mean over directions, and the single index and the reflectance follow from the mean electronic permittivity. The principal indices are listed lowest first, and the birefringence is their spread.", "Tensors have x along a and y in the plane of a and b, and a Born tensor is that of the atom at its site's listed position, with a row for each direction of the field. An element's sites are numbered in the structure's order.", "The structure's stability wasn't tested in HSE06.", "The remaining notes are on the crystal's structure and ground state.", "The gap in r²SCAN+rVV10 is typically 20 to 30% too narrow, by our tests."], "caution": "Some of these results are doubtful; see the notes after them.", "structure": {"cell": {"a": 9.125, "b": 12.893, "c": 4.561}, "sites": [["Ba", "2a", 0, 0, 0], ["Ba", "4f", 0.25, 0.25, 0.5], ["Ca", "2b", 0.5, 0, 0], ["Se", "4h", 0.2667, 0, 0.5], ["Se", "4i", 0, 0.2593, 0]], "relaxed_in": "r²SCAN+rVV10", "starting_structure": "a calculated one from the Alexandria database"}, "values": {"electronic_permittivity": 4.8, "refractive_index": 2.19, "principal_refractive_indices": [2.189, 2.191, 2.194], "birefringence": 0.005, "reflectance_below_the_gap": 0.139, "electronic_polarisability_Å3_per_formula_unit": 35.8, "electronic_permittivity_tensor": [[4.81, 0, 0], [0, 4.8, 0], [0, 0, 4.79]], "born_charges_e": [{"site": "Ba1", "mean": 2.57, "tensor": [[2.64, 0, 0], [0, 2.58, 0], [0, 0, 2.49]]}, {"site": "Ba2", "mean": 2.52, "tensor": [[2.53, -0.12, 0], [-0.12, 2.51, 0], [0, 0, 2.52]]}, {"site": "Ca", "mean": 2.4, "tensor": [[2.33, 0, 0], [0, 2.42, 0], [0, 0, 2.46]]}, {"site": "Se1", "mean": -2.49, "tensor": [[-2.5, 0, 0], [0, -2.49, 0], [0, 0, -2.49]]}, {"site": "Se2", "mean": -2.51, "tensor": [[-2.51, 0, 0], [0, -2.52, 0], [0, 0, -2.5]]}]}, "ground_state": {"method": "r²SCAN+rVV10", "program": "dft", "energy_above_hull_meV_per_atom": 47, "magnetic_order": "none"}, "notes_on_the_results": {"notes": ["Those differ slightly, which adds to the error of any difference between the runs, and can by itself fail a check.", "The field's k-mesh was a little too coarse. So HSE06's response is corrected by two thirds of the change that r²SCAN shows from that mesh to a converged one, since HSE06's electronic permittivity changed by about that share in our tests. Uncorrected, the mean electronic permittivity is 4.72."]}, "run_times": {"this_property": ["HSE06 single point (8 atoms, 16 k-points): 12 s on 16 vCPUs (Intel Xeon).", "HSE06 DFPT permittivity and Born charges with their ground state (8 atoms, 16 k-points): 11 min on 16 vCPUs (Intel Xeon).", "r²SCAN DFPT permittivity and Born charges with their ground state (8 atoms, 16 k-points): 2.7 min on 4 vCPUs (Intel Xeon).", "r²SCAN DFPT permittivity and Born charges with their ground state (8 atoms, 54 k-points, further k-points of its own for the field's response): 17 s on 16 vCPUs (AMD EPYC).", "Together these used 3.2 vCPU-hours."]}}